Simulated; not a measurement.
{"formula": "Sc4GeSbSe2", "space_group": "P2/m", "property": "orbital make-up of the electronic states", "method": {"name": "r²SCAN, with Löwdin's projections of the states", "program": "our DFT code", "known_error": "In our tests on 61 crystals, our DFT code and VASP agreed within 0.05 eV on a centre and 1 point on a share nine times in ten, but another choice of orbitals often changes a share by 10 to 60% of itself, and typically moves a centre by 0.1 eV, or by 0.3 for an early metal's d and 0.7 for a metal's p."}, "notes": ["Our DFT code projects the states on free atoms' orbitals, made orthogonal by Löwdin's method, and our own script averages over energy, so counts and shares are approximate.", "A shell's centre is the mean energy of the middle 80% of its filled states, over all its element's atoms, and its marks are the means around their 10% and 90% points. Its count includes its share of the bonds, so a formally empty shell has one too.", "Energies are from the Fermi level, and states are counted down to −17 eV. A shell may have gaps between its marks, so its centre is a mean and needn't be a level. Weight in a distant band can pull a mark far out, and the centre too.", "Densities of states are of both spins, and are converged to about 5%, except beside narrow peaks and in dips. Those at the Fermi level are averaged over about 0.1 eV, so beside a steep edge they take in its tail.", "The rest of the states lies in shells that aren't named, such as most elements' outer s, or in no orbital, as between the atoms. Most metals' empty p shells aren't projected on, so their neighbours' counts and shares take in part of that weight.", "The d shell of Sc is wide enough to take in part of the neighbours' states, so its weight in the filled states and at the Fermi level can be too high.", "These states are calculated without spin–orbit coupling, which would split Sb 5p and Se 4p."], "values": {"filled_shells": {"Sc 3d": {"electrons_per_atom": 1.8, "centre_eV": -2.84, "lower_mark_eV": -7.3, "upper_mark_eV": -0.6}, "Ge 4s": {"electrons_per_atom": 1.5, "centre_eV": -8.62, "lower_mark_eV": -9.0, "upper_mark_eV": -7.1}, "Ge 4p": {"electrons_per_atom": 3.4, "centre_eV": -2.14, "lower_mark_eV": -4.3, "upper_mark_eV": -1.2}, "Sb 5s": {"electrons_per_atom": 1.6, "centre_eV": -10.03, "lower_mark_eV": -10.5, "upper_mark_eV": -8.3}, "Sb 5p": {"electrons_per_atom": 4.0, "centre_eV": -3.0, "lower_mark_eV": -5.0, "upper_mark_eV": -1.6}, "Se 4p": {"electrons_per_atom": 4.8, "centre_eV": -4.73, "lower_mark_eV": -5.9, "upper_mark_eV": -3.2}}, "states_at_the_fermi_level_per_eV_per_atom": 0.27, "mean_states_per_eV_per_atom_in_ranges_from_the_fermi_level": {"−1.5 to 0 eV": 0.26, "−0.3 to 0 eV": 0.22, "0 to 0.3 eV": 0.4, "0 to 1.5 eV": 0.83}, "shares_at_the_fermi_level_percent": {"Sc 3d": 83, "Se 4p": 4, "Sb 5p": 3, "Ge 4p": 3, "the rest": 6}, "states_at_the_fermi_level_per_eV_per_atom_of_its_element": {"Sc 3d": 0.45, "Ge 4s": 0.002, "Ge 4p": 0.071, "Sb 5s": 0.002, "Sb 5p": 0.072, "Se 4p": 0.044}}, "structure": {"cell": {"a": 6.872, "b": 3.945, "c": 6.863, "beta": 109.34}, "sites": [["Sc", "2m", 0.2353, 0, 0.7505], ["Sc", "2n", 0.2347, 0.5, 0.2417], ["Ge", "1a", 0, 0, 0], ["Sb", "1e", 0.5, 0.5, 0], ["Se", "1f", 0, 0.5, 0.5], ["Se", "1g", 0.5, 0, 0.5]], "relaxed_in": "r²SCAN", "starting_structure": "a calculated one from the Alexandria database"}, "ground_state": {"method": "r²SCAN", "program": "our DFT code", "energy_above_hull_meV_per_atom": 36, "magnetic_order": "none"}, "notes_on_the_results": {"notes": ["Within 1.5 eV of the Fermi level the density of states, per eV and atom and averaged over about 0.1 eV, is highest (1.77) at the upper end of that range. Within 1.5 eV of the Fermi level it is lowest (0.12) at −0.65 eV."]}, "run_times": {"this_property": ["Our DFT code, r²SCAN single point with density of states (8 atoms, 324 k-points, 1,700-point k-mesh for the density of states): 28 s on 16 vCPUs (AMD EPYC)."]}}